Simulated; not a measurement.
{"series": "Exchange of hydroxide, oxide or water for H₃PO₄, to give Ge(IV) with n × phosphate, at a net charge of 0", "what_changes": "the number of ligands, n", "about": "These values are gathered from the members' own records, and the series may have further members that aren't given here. A pair of members is compared in the methods that have both. The methods disagree on it if two put it in opposite orders, each by more than any stated margin, and it's otherwise too close to tell if one is within that margin. Signs are counted likewise. A percentage is null where the mean size is within the margin. Agreement between methods doesn't show that they're right.", "quantities": [{"quantity": "log₁₀ K of exchange, with 12 outer waters", "methods_and_checks": ["Single points in def2-TZVPD and SMD water, with any CCSD(T) in a local approximation (DLPNO) and near its basis limit, on B3LYP-D4's structures and vibrations of the lowest forms that a learned potential proposed, at 25 °C. Any CCSD(T) has ωB97M-V's outer waters. All methods share their arrangements, which scatter by about 6 kJ/mol a solute, so small differences between members may be chance. We found too few measured constants of this sort to check it. As a rough guide, this is the check of our binding constants. Against 553 binding constants that were measured, or follow from measured constants, ωB97M-V's values with 12 outer waters were 2.5 powers of ten off on average (50% of their mean size), with a mean error of +1.8."], "members": [{"member": "n = 1", "note": "[Ge(OH)₄] + H₃PO₄ ⇌ [Ge(H₂PO₄)(OH)₃(H₂O)].", "ωB97M-V": 0.2, "PBE0-D3(BJ)": -3.2, "r²SCAN-D4": -2.2, "CCSD(T)": -1.5}, {"member": "n = 2", "note": "[Ge(H₂PO₄)(OH)₃(H₂O)] + H₃PO₄ ⇌ [Ge(H₂PO₄)₂(OH)₂(H₂O)] + H₂O. Its record lists a doubt.", "ωB97M-V": 1.8, "PBE0-D3(BJ)": 3.0, "r²SCAN-D4": 2.4, "CCSD(T)": 1.3}], "agreement": {"margin": 0.5, "all methods": {"on_each_member's_sign": {"agree": 1, "disagree": 0, "too_close_to_tell": 1}, "on_each_pair's_order": {"agree": 1, "disagree": 0}}, "PBE0-D3(BJ) against ωB97M-V": {"on_each_member's_sign": {"agree": 1, "disagree": 0, "too_close_to_tell": 1}, "on_each_pair's_order": {"agree": 1, "disagree": 0}, "mean_difference": -1.1, "mean_absolute_difference_as_percent_of_the_mean_size": 230.0, "mean_absolute_difference_in_changes_between_members_as_percent_of_their_mean_size": 287.5}, "r²SCAN-D4 against ωB97M-V": {"on_each_member's_sign": {"agree": 1, "disagree": 0, "too_close_to_tell": 1}, "on_each_pair's_order": {"agree": 1, "disagree": 0}, "mean_difference": -0.9, "mean_absolute_difference_as_percent_of_the_mean_size": 150.0, "mean_absolute_difference_in_changes_between_members_as_percent_of_their_mean_size": 187.5}, "CCSD(T) against ωB97M-V": {"on_each_member's_sign": {"agree": 1, "disagree": 0, "too_close_to_tell": 1}, "on_each_pair's_order": {"agree": 1, "disagree": 0}, "mean_difference": -1.1, "mean_absolute_difference_as_percent_of_the_mean_size": 110.0, "mean_absolute_difference_in_changes_between_members_as_percent_of_their_mean_size": 75.0}}}, {"quantity": "log₁₀ K of exchange, with no outer waters", "methods_and_checks": ["Single points in def2-TZVPD and SMD water, with any CCSD(T) in a local approximation (DLPNO) and near its basis limit, on B3LYP-D4's structures and vibrations of the lowest forms that a learned potential proposed, at 25 °C. Each species' form was chosen by ωB97M-V, allowing for outer waters, and so needn't be its lowest without them, or in another method. We found too few measured constants of this sort to check it. As a rough guide, this is the check of our binding constants. Against 553 binding constants that were measured, or follow from measured constants, ωB97M-V's values with no outer waters were 9.3 powers of ten off on average (185% of their mean size), with a mean error of +9.3."], "members": [{"member": "n = 1", "note": "[Ge(OH)₄] + H₃PO₄ ⇌ [Ge(H₂PO₄)(OH)₃(H₂O)].", "ωB97M-V": -1.5, "PBE0-D3(BJ)": -1.9, "r²SCAN-D4": -1.1, "LC-ωPBE-D3(BJ)": -2.0, "CCSD(T)": -3.2}, {"member": "n = 2", "note": "[Ge(H₂PO₄)(OH)₃(H₂O)] + H₃PO₄ ⇌ [Ge(H₂PO₄)₂(OH)₂(H₂O)] + H₂O. Its record lists a doubt.", "ωB97M-V": 0.7, "PBE0-D3(BJ)": 1.4, "r²SCAN-D4": 1.2, "LC-ωPBE-D3(BJ)": 1.1, "CCSD(T)": 0.3}], "agreement": {"margin": 0.5, "all methods": {"on_each_member's_sign": {"agree": 1, "disagree": 0, "too_close_to_tell": 1}, "on_each_pair's_order": {"agree": 1, "disagree": 0}}, "PBE0-D3(BJ) against ωB97M-V": {"on_each_member's_sign": {"agree": 2, "disagree": 0}, "on_each_pair's_order": {"agree": 1, "disagree": 0}, "mean_difference": 0.15, "mean_absolute_difference_as_percent_of_the_mean_size": 50.0, "mean_absolute_difference_in_changes_between_members_as_percent_of_their_mean_size": 50.0}, "r²SCAN-D4 against ωB97M-V": {"on_each_member's_sign": {"agree": 2, "disagree": 0}, "on_each_pair's_order": {"agree": 1, "disagree": 0}, "mean_difference": 0.45, "mean_absolute_difference_as_percent_of_the_mean_size": 40.9, "mean_absolute_difference_in_changes_between_members_as_percent_of_their_mean_size": 4.5}, "LC-ωPBE-D3(BJ) against ωB97M-V": {"on_each_member's_sign": {"agree": 2, "disagree": 0}, "on_each_pair's_order": {"agree": 1, "disagree": 0}, "mean_difference": -0.05, "mean_absolute_difference_as_percent_of_the_mean_size": 40.9, "mean_absolute_difference_in_changes_between_members_as_percent_of_their_mean_size": 40.9}, "CCSD(T) against ωB97M-V": {"on_each_member's_sign": {"agree": 1, "disagree": 0, "too_close_to_tell": 1}, "on_each_pair's_order": {"agree": 1, "disagree": 0}, "mean_difference": -1.05, "mean_absolute_difference_as_percent_of_the_mean_size": 95.5, "mean_absolute_difference_in_changes_between_members_as_percent_of_their_mean_size": 59.1}}}, {"quantity": "the product's shortest bond from the centre to that ligand, in Å", "methods_and_checks": ["B3LYP-D4 in C-PCM water, with no outer waters. Each species' form was chosen by ωB97M-V, allowing for outer waters, and so needn't be its lowest without them, or in another method."], "members": [{"member": "n = 1", "note": "In [Ge(H₂PO₄)(OH)₃(H₂O)].", "B3LYP-D4": 1.886}, {"member": "n = 2", "note": "In [Ge(H₂PO₄)₂(OH)₂(H₂O)].", "B3LYP-D4": 1.826}]}]}